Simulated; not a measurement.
{"material": "amorphous Si₅₇B₃₁Al₁₂ oxynitride with 57% N", "nominal_atomic_percent": {"Al": 5.02, "B": 12.98, "N": 33.14, "O": 25.0, "Si": 23.86}, "how_its_cells_were_made": "The learned potential PET-MAD-S 1.6 cooled 6 melts of about 100 atoms (starting temperature 3800 to 4300 K) at 110 to 120 K/ps, with its pressure corrected to DFT's, to 45% of their starting temperature, and then to 300 K in a few ps. VASP, in r²SCAN+rVV10 without spin, then relaxed each glass's atoms and volume at 0 K. Springs kept the hot anions from pairing. So fast a quench leaves more disorder than a real glass has, and the composition may really crystallise or unmix.", "caution": "Some of these results are doubtful; see the notes after them.", "cell": "Number 2 of 6. One cell's values scatter about the glass's.", "atoms_in_the_cell": {"Al": 5, "B": 13, "N": 32, "O": 25, "Si": 23}, "structure": {"method": "A learned potential's quench, last relaxed in r²SCAN+rVV10 by our DFT code.", "cubic_cell_side_angstrom": 10.358, "positions_angstrom": {"Al": [[7.5, 1.04, 7.88], [4.84, 4.9, 4.32], [4.52, 0.03, 9.0], [7.54, 3.07, 3.12], [7.04, 6.11, 3.6]], "B": [[6.62, 4.57, 9.28], [7.25, 9.52, 2.05], [3.45, 4.5, 1.89], [1.83, 0.94, 8.03], [1.72, 2.73, 6.98], [3.87, 9.2, 5.33], [10.05, 4.3, 3.22], [0.76, 4.55, 5.65], [3.89, 3.98, 6.51], [9.17, 5.76, 4.92], [7.18, 9.59, 9.98], [5.98, 5.85, 0.82], [1.91, 5.7, 0.15]], "N": [[8.34, 5.46, 6.1], [2.63, 9.41, 4.58], [2.09, 9.59, 1.48], [6.48, 10.1, 8.78], [2.83, 3.71, 7.44], [3.97, 0.91, 2.9], [2.28, 7.11, 0.34], [2.42, 0.07, 8.96], [4.42, 5.23, 6.07], [4.58, 8.5, 9.17], [1.13, 0.83, 3.8], [2.12, 1.85, 1.07], [8.59, 1.52, 9.38], [9.76, 1.2, 1.66], [8.81, 1.97, 4.14], [8.76, 4.41, 2.55], [6.81, 6.36, 1.85], [1.18, 5.34, 9.27], [8.67, 6.84, 4.11], [7.9, 0.13, 6.21], [6.44, 7.37, 7.17], [7.46, 8.19, 9.72], [2.42, 1.17, 6.56], [9.25, 5.98, 0.3], [7.29, 10.28, 0.83], [0.88, 2.01, 8.09], [4.77, 0.03, 5.36], [7.56, 2.55, 6.7], [6.58, 4.68, 8.0], [6.73, 4.69, 0.26], [9.29, 4.01, 8.27], [10.28, 4.93, 4.52]], "O": [[10.33, 3.21, 0.08], [6.37, 9.75, 3.09], [0.39, 7.79, 2.44], [4.31, 3.41, 1.57], [4.17, 0.82, 0.29], [0.31, 10.03, 6.22], [4.08, 8.07, 6.04], [4.33, 2.87, 5.7], [3.62, 5.08, 3.08], [9.04, 8.09, 6.43], [0.69, 3.51, 2.66], [6.38, 1.74, 4.25], [10.25, 8.46, 10.33], [2.45, 4.75, 0.95], [1.18, 5.54, 6.56], [8.24, 8.57, 2.11], [7.26, 2.35, 1.57], [9.11, 6.7, 8.4], [5.67, 6.68, 4.54], [4.8, 6.27, 0.28], [9.4, 9.53, 4.09], [3.35, 6.27, 8.36], [4.77, 1.3, 7.8], [1.01, 3.23, 5.86], [6.44, 4.36, 3.83]], "Si": [[8.22, 1.36, 0.72], [5.38, 0.5, 3.82], [9.86, 0.95, 3.35], [3.79, 1.91, 1.51], [6.16, 8.37, 8.53], [1.57, 0.21, 5.36], [8.06, 5.26, 1.29], [8.97, 7.52, 9.95], [9.87, 5.28, 9.19], [7.72, 1.58, 5.35], [5.12, 6.79, 6.11], [8.11, 6.9, 6.98], [2.47, 10.31, 3.07], [4.16, 1.36, 6.33], [1.17, 8.2, 1.04], [2.42, 0.39, 0.23], [9.89, 2.56, 8.97], [3.75, 7.14, 9.72], [2.17, 5.24, 7.87], [9.32, 8.05, 3.18], [7.92, 4.1, 7.18], [0.58, 2.49, 1.4], [9.18, 9.54, 5.81]]}}, "density": {"method": "The volume that VASP's r²SCAN+rVV10 gave after the learned potential's quench.", "known_error": "It was 4% from the measured density (root mean square) in 45 oxide glasses and dense films.", "g_per_cm3": 2.64}, "thermal_conductivity": {"method": "Calculated by the harmonic theory of Allen and Feldman, in r²SCAN+rVV10 without spin, by our plane-wave PAW DFT code. That relaxed the cell's atoms again at its volume, to 0.003 eV/Å, and found its force constants by perturbation theory, at 500 eV and Γ. They were interpolated to 4×4×4 wavevectors, with the long-ranged forces of the Born charges. A mode's diffusivity sums its couplings to the others by the heat flux, and we gave that sum's delta function a Gaussian's standard deviation of 1.9 meV, which is four spacings of the lower half of the modes. The modes have Bose–Einstein statistics, and the structure is frozen at every temperature. Anharmonicity, the long free paths of sound waves, any electrons' heat and a film's interfaces are left out.", "known_error": "It usually reads low, and it failed its check on films. For about 55 bulk oxide glasses at room temperature, it gave a median 0.8 of the measured value, and 0.65 to 1.1 for eight in ten. About a quarter of those were measured as diffusivities, which we multiplied by our own heat capacities. For 19 oxide and nitride films the median was 0.8 too, but that range was 0.5 to 1.6, and it predicted the changes between one laboratory's films no better than assuming none. In–Zn and In–Ga–Zn oxides read 0.45 to 0.75, and no oxide of Hf or Zr could be checked. Other temperatures are nearly unchecked, and the cold values can be much lower still, as Si₃N₄'s was at 100 K.", "cautions": ["Some of these results are doubtful; see the notes after them."], "at_300_k_w_per_m_k": 1.13, "along_x_y_and_z_at_300_k_w_per_m_k": [1.06, 1.04, 1.27], "by_temperature_w_per_m_k": {"100 K": 0.441, "150 K": 0.687, "200 K": 0.875, "250 K": 1.02, "300 K": 1.13, "400 K": 1.28, "500 K": 1.37, "600 K": 1.43}, "notes_on_the_results": {"cautions": ["In this cell, halving or doubling the Gaussian changes the value at 100 K by 11%."]}}, "dielectric_response": {"method": "Perturbation theory in r²SCAN+rVV10 by our DFT code, on a shifted 2×2×2 mesh, with the ions' part from the harmonic modes at Γ. One soft mode can dominate that part in a cell.", "known_error": "These weren't themselves checked against measurements. In 356 oxide cells both constants were a median 2% above those of a method in VASP, whose static constant erred by about 25% against measured oxides. That one was 1.6 to 1.8 times too high for five of nine films with much La or Zr, and only 0.4 to 0.6 of the four highest measured constants, those of Nb₂O₅, SrTa₂O₆, LaLuO₃ and a bismuth borate.", "electronic_dielectric_constant": 3.19, "static_dielectric_constant": 6.42, "mean_born_charges_e": {"Al": 2.81, "B": 2.16, "N": -2.17, "O": -1.88, "Si": 3.24}}, "notes_on_the_results": {"caution": ["In this cell, as last relaxed in r²SCAN+rVV10 by our DFT code, boron has only two neighbours within 2 Å at 1 of 13 sites. The learned potential's fast quench often leaves such atoms, which a real glass needn't have. In r²SCAN+rVV10, cells with them typically have a harmonic mode at 1,800 to 2,100 cm⁻¹, which cells without them lack."]}, "run_times": ["r²SCAN+rVV10 relaxation, perturbation theory with a field and Allen–Feldman sums in our DFT code (98 atoms): 378 s on 16 vCPUs (AMD EPYC)."]}